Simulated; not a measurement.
{"formula": "Cd2ZnSe2S", "space_group": "Cmc2_1", "property": "pair of antisites", "of": {"defect": "Cd and Zn on each other's sites", "charge": 0}, "method": {"name": "r²SCAN+rVV10 supercell, relaxed in a fixed cell", "program": "dft", "known_error": "It wasn't checked against measurement; in our tests larger cells changed it by up to 0.52 eV, and may change it by more where the two atoms aren't neighbours or leave their sites."}, "notes": ["Two nearby atoms of unlike elements, from among Cd and Zn, were exchanged in a supercell of 72 atoms that repeats every 12.5 Å, and all atoms were relaxed in the fixed cell.", "Only the neutral defect was calculated, though in a crystal with a gap a charged one may cost less.", "The remaining notes are on the crystal's structure and ground state.", "The gap in r²SCAN+rVV10 is typically 20 to 30% too narrow, by our tests."], "values": {"energy_to_exchange_two_nearby_atoms_eV": 0.17}, "structure": {"cell": {"a": 12.505, "b": 7.166, "c": 6.708}, "sites": [["Cd", "8b", 0.1588, 0.1754, 0], ["Zn", "4a", 0, 0.3515, 0.4833], ["Se", "8b", 0.1557, 0.1793, 0.6059], ["S", "4a", 0, 0.3563, 0.1348]], "relaxed_in": "r²SCAN+rVV10", "starting_structure": "a calculated one from the Alexandria database"}, "ground_state": {"method": "r²SCAN+rVV10", "program": "dft", "energy_above_hull_meV_per_atom": 22, "magnetic_order": "none"}, "notes_on_the_results": {"notes": ["The cheapest pair is Cd–Zn (4.01 Å), whose exchange takes 0.17 eV.", "The mean distance to the atoms that were nearest to each site goes from 2.62 to 2.44 Å with Zn on Cd's site (3 Se and 1 S) and from 2.39 to 2.56 Å with Cd on Zn's site (2 Se and 2 S).", "The crystal's gap in r²SCAN+rVV10 is 1.47 eV, and the swap leaves no level deep in it, and no free electrons or holes.", "A learned potential (PET-OMat) gave DFT its first guesses, and found no other low minimum by pushing the atoms around this pair, leaving aside any in which it goes back. Also relaxed: Cd–Zn (4.27 Å), at the same energy; Cd–Zn (3.93 Å), 0.01 eV higher; Cd–Zn (4.19 Å), 0.02 eV higher."]}, "run_times": {"this_property": ["The learned potential PET-OMat, relaxations of a supercell with an antisite pair (72 atoms, 4 defect positions): 37 s on 16 vCPUs (AMD EPYC).", "r²SCAN+rVV10 relaxation in a fixed cell, 3 runs (72 atoms, 4 k-points, 4 steps): 49 to 63 s each on 16 vCPUs, summing to 2.9 min.", "r²SCAN+rVV10 relaxation in a fixed cell, 2 runs (72 atoms, 4 k-points, 4 steps): 5 s each on one H100 GPU.", "r²SCAN+rVV10 single point, 10 runs: from 12 s (12 atoms, 24 k-points) to 7.2 min (72 atoms, 4 k-points, spin-polarised) on 4 vCPUs, summing to 32 min.", "r²SCAN+rVV10 single point (72 atoms, 16 k-points): 2.1 min on 16 vCPUs (Intel Xeon).", "r²SCAN+rVV10 single point, 3 runs (72 atoms, 16 k-points): 6 s each on one H100 GPU, summing to 18 s.", "Together these used 3.6 vCPU-hours and 28 s of an H100.", "Its runs, timed or not, include those on the perfect crystal."]}}